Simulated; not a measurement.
{"material": "TaTe4", "space_group": "P4/mcc (124)", "method": "Plane-wave PAW DFT in our DFT code, on a perfect, fully ordered crystal, which may really be disordered, or stable only at another pressure or temperature. The main method, r²SCAN, relaxed it at 0 K within its space group, and searched its primitive cell for a lower electronic or magnetic state. Its Fermi surface is in r²SCAN, PBEsol, LAK (the meta-GGA of Lebeda, Aschebrock and Kümmel), HSE06 and r²SCAN with spin–orbit coupling, all from that structure and any moments, with no further search. Spin–orbit coupling is left out unless it's named. The interpolated bands were cut into sheets at a row of energies, for a thermal mean at 295 K, and Chambers's formula was summed over the electrons' semiclassical orbits on them, without magnetic breakdown. Except in any section on phonons, the scattering isn't calculated. Every state is assumed to have either the same mean free path λ or the same relaxation time, whose size then cancels from the weak-field Hall coefficient.", "definitions": "The Hall tensor R is that of E = (R B) × J, and is negative for electrons. Its mean is a third of its trace. The Hall density is 1/|eR|, from that mean, and counts the carriers only for a single round pocket. ρλ is the resistivity times an equal path, and its mean is that of the mean conductivity. The Hall mobility is the size of the mean R over the mean resistivity, so in an anisotropic metal it mixes directions. It's left out where the anisotropy is extreme, or puts it above the mobility for every choice of axes. The ballistic conductance is per area of the named plane. x lies along a, y in the plane of a and b, and z at right angles to both.", "tests": "Our tests, as shares of a Hall tensor's largest component (or of 0.5e-10 m³/C, if that is more), for assumed scattering: in the main method, finer meshes and sheets moved about 4,000 metals' tensors at 0 K by a median 0.3%, about one in 100 by over 10%, and the worst by 56%. Our own sum over the triangles stands in for the orbits where the usual sheets failed, where ρλ differs over tenfold between directions, or where the tensors at 0 and 295 K lie very far apart. In PBEsol, VASP with BoltzTraP2 repeated 131 cells of up to 8 atoms within a median 2.5% for equal paths and 5% for equal times, though a tenth were over about 20% off, and the worst 73%. The finer settings moved the mean transverse magnetoresistance at 100 T nm by a median 0.3% of itself and up to 20%, where it's over 0.001%. HSE06's k-mesh is twice as coarse as the others', and neither it nor the phonons' meshes were tested.", "lab_check": "Our Hall coefficients missed their lab check, which was fixed beforehand for equal paths. In 15 nonmagnetic compounds at room temperature, two of them silicides and none an aluminide, the main method's differed from the measured ones by a median 59%, with one sign wrong, and 5 of 14 elements' signs were wrong too. For equal times the compounds' differed by 57%, with no sign wrong. With the phonons' own scattering they differed by 39%, with no sign wrong, in the 14 that gave a value. Most of the measurements are of films or were read off figures, and three doubtful ones were left out. Other studies of three of our worst misses, which we looked for only afterwards, differ from those used by up to tenfold and lie nearer to ours, so these figures may overstate our errors up to twofold.", "series": ["The Ta–Te system: Hall coefficients"], "doubts": ["Dispersion may matter to its structure, and was left out, so any weakly bound layers or chains may lie too far apart.", "Some of these results are doubtful; see the notes after them."], "with_the_phonons'_scattering": "Its phonons weren't calculated, so its stability is unchecked too.", "Hall_coefficient_at_295_K_for_assumed_scattering_1e-10_m3_C": {"r²SCAN": {"equal_mean_free_paths": {"field along a": -6.72, "field along c": -27.2, "mean": -13.6}, "equal_relaxation_times": {"field along a": -6.55, "field along c": -34.3, "mean": -15.8}}, "PBEsol": {"equal_mean_free_paths": {"field along a": -6.97, "field along c": -28.2, "mean": -14.1}, "equal_relaxation_times": {"field along a": -6.65, "field along c": -35.6, "mean": -16.3}}, "LAK": {"equal_mean_free_paths": {"field along a": -6.36, "field along c": -26.7, "mean": -13.1}, "equal_relaxation_times": {"field along a": -6.4, "field along c": -33.2, "mean": -15.3}}, "HSE06": {"equal_mean_free_paths": {"field along a": -7.45, "field along c": -26.7, "mean": -13.9}, "equal_relaxation_times": {"field along a": -6.83, "field along c": -34.7, "mean": -16.1}}, "r²SCAN with spin–orbit coupling": {"equal_mean_free_paths": {"field along a": -6.68, "field along c": -30.4, "mean": -14.6}, "equal_relaxation_times": {"field along a": -5.84, "field along c": -37.2, "mean": -16.3}}}, "its_mean_for_equal_paths": {"sign": "All 5 methods with a value have it negative, though they share that assumption.", "range_across_methods_1e-10_m3_C": 1.5, "as_percent_of_their_mean_size": 11.0}, "from_that_mean": {"r²SCAN": {"sign": "as of electrons", "Hall_density_1e22_per_cm3": 0.46, "Hall_density_per_atom": 0.14, "Hall_mobility_for_each_nm_of_path_cm2_V_s": 3.24}, "PBEsol": {"sign": "as of electrons", "Hall_density_1e22_per_cm3": 0.444, "Hall_density_per_atom": 0.135, "Hall_mobility_for_each_nm_of_path_cm2_V_s": 3.33}, "LAK": {"sign": "as of electrons", "Hall_density_1e22_per_cm3": 0.475, "Hall_density_per_atom": 0.144, "Hall_mobility_for_each_nm_of_path_cm2_V_s": 3.16}, "HSE06": {"sign": "as of electrons", "Hall_density_1e22_per_cm3": 0.45, "Hall_density_per_atom": 0.137, "Hall_mobility_for_each_nm_of_path_cm2_V_s": 3.3}, "r²SCAN with spin–orbit coupling": {"sign": "as of electrons", "Hall_density_1e22_per_cm3": 0.428, "Hall_density_per_atom": 0.13, "Hall_mobility_for_each_nm_of_path_cm2_V_s": 3.42}}, "by_band_in_r²SCAN_for_equal_paths": {"about": "The bands near the Fermi level, upwards in energy, but for those with next to no part. Two that a screw axis sticks together on a face of the zone count as one.", "bands": [{"percent_of_the_conductivity": 46.3, "part_of_the_mean_Hall_coefficient_1e-10_m3_C": 5.55}, {"percent_of_the_conductivity": 53.7, "part_of_the_mean_Hall_coefficient_1e-10_m3_C": -19.1}]}, "magnetoresistance": {"about": "The rise of the resistivity in a field, in % and to no finer than 0.001, for equal paths. It depends only on the field times the path. A mean is over fields and currents along x, y and z. These values have no lab check.", "transverse_mean": {"r²SCAN": {"100 T nm": 1.4, "1000 T nm": 36.0}, "PBEsol": {"100 T nm": 1.7, "1000 T nm": 42.0}, "LAK": {"100 T nm": 1.4, "1000 T nm": 35.0}, "HSE06": {"100 T nm": 1.4, "1000 T nm": 32.0}, "r²SCAN with spin–orbit coupling": {"100 T nm": 1.3, "1000 T nm": 37.0}}, "longitudinal_mean": {"r²SCAN": {"100 T nm": 0.76, "1000 T nm": 19.0}, "PBEsol": {"100 T nm": 0.83, "1000 T nm": 21.0}, "LAK": {"100 T nm": 0.74, "1000 T nm": 18.0}, "HSE06": {"100 T nm": 0.71, "1000 T nm": 18.0}, "r²SCAN with spin–orbit coupling": {"100 T nm": 0.66, "1000 T nm": 19.0}}, "in_r²SCAN_at_100_T_nm": {"field along x": {"current along x": 1.1, "current along y": 2.0, "current along z": 1.2}, "field along y": {"current along x": 2.0, "current along y": 1.1, "current along z": 1.2}, "field along z": {"current along x": 1.1, "current along y": 1.1, "current along z": 0.16}}}, "Fermi_surface": {"r²SCAN": {"rho_lambda_1e-16_ohm_m2": {"along a": 69.7, "along c": 23.3, "mean": 41.9}, "mean_speed_1e5_m_s": 5.04, "ballistic_conductance_1e15_S_m2": {"(001)": 0.25, "(100)": 0.123, "(110)": 0.122, "(101)": 0.205, "(111)": 0.182}}, "PBEsol": {"rho_lambda_1e-16_ohm_m2": {"along a": 72.7, "along c": 23.0, "mean": 42.3}, "mean_speed_1e5_m_s": 4.6, "ballistic_conductance_1e15_S_m2": {"(001)": 0.252, "(100)": 0.121, "(110)": 0.121, "(101)": 0.204, "(111)": 0.18}}, "LAK": {"rho_lambda_1e-16_ohm_m2": {"along a": 67.2, "along c": 23.6, "mean": 41.6}, "mean_speed_1e5_m_s": 5.2, "ballistic_conductance_1e15_S_m2": {"(001)": 0.249, "(100)": 0.127, "(110)": 0.125, "(101)": 0.205, "(111)": 0.183}}, "HSE06": {"rho_lambda_1e-16_ohm_m2": {"along a": 73.1, "along c": 22.7, "mean": 42.0}, "mean_speed_1e5_m_s": 5.93, "ballistic_conductance_1e15_S_m2": {"(001)": 0.253, "(100)": 0.118, "(110)": 0.117, "(101)": 0.208, "(111)": 0.183}}, "r²SCAN with spin–orbit coupling": {"rho_lambda_1e-16_ohm_m2": {"along a": 71.1, "along c": 23.7, "mean": 42.7}, "mean_speed_1e5_m_s": 4.7, "ballistic_conductance_1e15_S_m2": {"(001)": 0.245, "(100)": 0.121, "(110)": 0.12, "(101)": 0.202, "(111)": 0.178}}}, "at_0_K": {"Hall_coefficient_1e-10_m3_C": {"r²SCAN": {"equal_mean_free_paths": {"field along a": -6.82, "field along c": -27.6, "mean": -13.8}, "equal_relaxation_times": {"field along a": -6.5, "field along c": -34.9, "mean": -16.0}}, "PBEsol": {"equal_mean_free_paths": {"field along a": -7.31, "field along c": -30.0, "mean": -14.9}, "equal_relaxation_times": {"field along a": -6.6, "field along c": -36.8, "mean": -16.7}}, "LAK": {"equal_mean_free_paths": {"field along a": -6.44, "field along c": -27.0, "mean": -13.3}, "equal_relaxation_times": {"field along a": -6.35, "field along c": -33.6, "mean": -15.4}}, "HSE06": {"equal_mean_free_paths": {"field along a": -7.51, "field along c": -26.9, "mean": -14.0}, "equal_relaxation_times": {"field along a": -6.79, "field along c": -35.0, "mean": -16.2}}, "r²SCAN with spin–orbit coupling": {"equal_mean_free_paths": {"field along a": -6.81, "field along c": -30.9, "mean": -14.8}, "equal_relaxation_times": {"field along a": -5.78, "field along c": -37.9, "mean": -16.5}}}, "largest_change_of_a_component_with_finer_meshes_and_sheets_in_r²SCAN": {"equal_mean_free_paths": {"1e-10_m3_C": 0.041, "percent_of_the_largest_component": 0.1}, "equal_relaxation_times": {"1e-10_m3_C": 0.056, "percent_of_the_largest_component": 0.2}}}, "copper_calculated_likewise": {"Hall_coefficient_at_295_K_1e-10_m3_C": {"with_the_phonons'_scattering": {"r²SCAN": -0.399, "PBEsol": -0.389, "RPBE": -0.477}, "equal_mean_free_paths": {"r²SCAN": -0.357, "PBEsol": -0.358, "LAK": -0.35, "HSE06": -0.375}, "equal_relaxation_times": {"r²SCAN": -0.452, "PBEsol": -0.453, "LAK": -0.444, "HSE06": -0.472}}, "transverse_magnetoresistance_at_100_T_nm_percent": {"r²SCAN": 0.027, "PBEsol": 0.027, "LAK": 0.027, "HSE06": 0.028}}, "structure_in_r²SCAN": {"conventional_cell": {"lengths_A": [6.6183, 6.6183, 6.9246], "angles_deg": [90.0, 90.0, 90.0]}, "primitive_vectors_A": [[6.6183, 0.0, 0.0], [0.0, 6.6183, 0.0], [0.0, 0.0, 6.9246]], "fractional_sites": [["Ta", 0.0, 0.0, 0.25], ["Ta", 0.0, 0.0, 0.75], ["Te", 0.1383, 0.3216, 0.0], ["Te", 0.8617, 0.6784, 0.0], ["Te", 0.6784, 0.1383, 0.0], ["Te", 0.3216, 0.8617, 0.0], ["Te", 0.8617, 0.3216, 0.5], ["Te", 0.1383, 0.6784, 0.5], ["Te", 0.3216, 0.1383, 0.5], ["Te", 0.6784, 0.8617, 0.5]]}, "notes_on_the_results": {"doubts": ["In r²SCAN its ρλ differs 3-fold between directions, so a polycrystal's Hall coefficient can lie far from this mean."]}, "run_times": ["r²SCAN relaxation of the crystal, with a search for lower electronic states, in our DFT code (10 atoms): 99 s on 32 vCPUs (AMD EPYC 9755).", "r²SCAN Fermi sheets at 295 K, with their orbits in a magnetic field, in our DFT code (10 atoms): 204 s on 16 vCPUs (Intel Xeon).", "r²SCAN Fermi sheets at 0 K, with their orbits in a magnetic field, in our DFT code, 2 runs (10 atoms): 58 to 96 s each on 16 vCPUs (Intel Xeon).", "PBEsol Fermi sheets at 295 K, with their orbits in a magnetic field, in our DFT code (10 atoms): 74 s on 16 vCPUs (AMD EPYC).", "PBEsol Fermi sheets at 0 K, with their orbits in a magnetic field, in our DFT code (10 atoms): 17 s on 16 vCPUs (AMD EPYC).", "LAK Fermi sheets at 295 K, with their orbits in a magnetic field, in our DFT code (10 atoms): 53 s on 16 vCPUs (AMD EPYC).", "LAK Fermi sheets at 0 K, with their orbits in a magnetic field, in our DFT code (10 atoms): 81 s on 16 vCPUs (Intel Xeon).", "HSE06 Fermi sheets at 295 K, with their orbits in a magnetic field, in our DFT code (10 atoms): 99 s on 16 vCPUs (Intel Xeon).", "HSE06 Fermi sheets at 0 K, with their orbits in a magnetic field, in our DFT code (10 atoms): 97 s on 16 vCPUs (Intel Xeon).", "r²SCAN with spin–orbit coupling Fermi sheets at 295 K, with their orbits in a magnetic field, in our DFT code (10 atoms): 116 s on 16 vCPUs (AMD EPYC).", "r²SCAN with spin–orbit coupling Fermi sheets at 0 K, with their orbits in a magnetic field, in our DFT code (10 atoms): 109 s on 16 vCPUs (Intel Xeon)."]}